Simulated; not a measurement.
{"material": "amorphous SiO₂/largely crystalline HfO₂ with an oxide layer of 75% Al and 25% Eu", "family": "dipole layers between amorphous silica and largely crystalline hafnia", "design": {"dopant": "Eu", "codopant": "Al", "share": 75}, "added_cations_1e14_per_cm2": {"Al": 5.44, "Eu": 1.81}, "method": "Learned potentials made this structure. NEP89 quenched the two films, and PET-MAD relaxed them, and then, with every mass set to 25 u, melted the middle of the stack at 5000 K, held it at 3200 K for 4.5 ps, cooled it to 1400 K in 9 ps and then to 100 K, and relaxed it. r²SCAN in VASP at 420 eV (PAW, Γ point, dipole correction) then relaxed it for up to 12 steps, towards 0.12 eV/Å. Atoms tagged 0 stayed where the potentials put them, and those tagged 2 moved as one body. A threshold shift is the vacuum step of a blank, which is the same stack with a layer of HfO₂, less this stack's. The learned potential is poor for open 4f shells, so it melted Y in place of Eu, and only the DFT relaxation tells the two apart. There Eu is trivalent, with its 4f electrons held in the core, so their levels are left out of the gap. Our DFT code has no PAW file of Eu, Gd or Yb with 4f in the core, so VASP calculated these cells. The undoped ones are our DFT code's.", "check_against_measurements": "This method missed its check: for six elements, differences between mean shifts were 0.32 V off, where 0.25 was allowed and predicting no change gives 0.44. That supports a large change's direction, and not its size. The other quantities are unchecked. Measured with Al alone, in other stacks: +40 mV for each 10¹⁴/cm² (Suarez-Segovia et al., IEEE Electron Device Letters), and +0.12 V for 0.56 nm of its oxide (Zheng et al., IEEE Transactions on Electron Devices, 2022). No measured shift was compared for Eu.", "limits": "There is no silicon channel, gate metal or fixed charge, and the layer was put at the interface by hand. The potentials have no explicit long-range electrostatics. PET-MAD's energies favour large dipoles more than r²SCAN's do, so it probably exaggerates differences between layers. The slab's free faces can set its gap. The melt's height is fixed by an assumed volume for each oxide, which the added thickness mostly repeats.", "note": "This is one small glass. Its step scatters from glass to glass by 0.6 to 1.2 V, depending on the layer, so only the mean of many is a prediction. A state's shares are of its weight inside VASP's PAW spheres, and another division would give other shares.", "zero_of_the_shifts": "The blank only adds HfO₂ to HfO₂, which should shift nothing, yet its vacuum step lies 0.26 ± 0.05 V from that of the stack with no layer, for an unknown cause. So the zero of these shifts is unsure by about that much, and those from the blank were mostly more negative than the measured ones.", "threshold_shift_of_all_cells_V": {"mean": 0.061, "standard_error": 0.088, "cells": 125, "mean_from_the_stack_with_no_layer": 0.329}, "r2SCAN": {"vacuum_step_hafnia_less_silica_eV": 0.227, "slab_gap_eV": 2.742, "highest_filled_state_shares": {"O": 0.92, "Si": 0.0, "Hf": 0.07, "Al": 0.0, "Eu": 0.01}, "lowest_empty_state_shares": {"O": 0.64, "Si": 0.36, "Hf": 0.0, "Al": 0.0, "Eu": 0.0}, "threshold_shift_V": -1.616, "largest_force_left_eV_per_angstrom": 0.079, "dopants": {"Al": {"effective_coordination_number": 4.37, "oxygen_bond_angstrom": 1.817, "share_of_its_oxygens_on_Si": 0.24, "share_of_its_oxygens_on_Hf": 0.62}, "Eu": {"effective_coordination_number": 4.23, "oxygen_bond_angstrom": 2.237, "share_of_its_oxygens_on_Si": 0.56, "share_of_its_oxygens_on_Hf": 0.56}}, "Si_O_Si_bridges": 42, "oxygens_on_one_Si": 11, "O_O_bonds": 0}, "structure_from_the_learned_potentials": {"cell_angstrom": [10.5, 10.5, 29.0], "elements": "O O O Si O O Si Si O O O O O O Si O O Si Si O O O Si O O Si Si Si Si O O O Si Si O O O O O O O O O Si O Si O O O O O O Si Si Si O Si O Si O Si O O Si O Si Si O O O O O O O Hf O O O Hf O O O Hf O O O O Hf Hf Hf O Hf Hf Hf O Hf Hf O Hf O Hf Hf O O O Hf Hf O O O O O Hf O O O Hf O O O Hf Hf O Hf O Hf Hf O O O O O O O O O Hf O O O O O O O Al Eu Al Al O Al O O O O O O Al O Eu Al O O O O", "tags": "00101011101100111000011000001111010101111000110011001100011111110000110021212221121112122211212111211121221221111212221222212111111222112222121211111111111111111111", "positions_angstrom": [[1.993, 1.491, 9.012], [4.124, 2.274, 7.616], [6.897, 4.445, 19.034], [9.264, 4.665, 6.091], [8.603, 9.445, 10.558], [5.684, 2.677, 5.584], [5.039, 9.406, 9.585], [3.325, 4.79, 11.062], [7.237, 8.375, 12.506], [8.797, 4.752, 7.646], [8.499, 6.839, 10.748], [0.341, 5.84, 9.854], [2.145, 7.383, 8.076], [10.11, 0.345, 8.768], [6.097, 4.108, 10.732], [10.466, 9.678, 12.48], [3.212, 3.677, 9.877], [0.971, 0.713, 8.005], [4.201, 2.12, 6.01], [4.209, 0.537, 5.648], [8.827, 8.846, 6.101], [4.918, 5.025, 11.253], [8.864, 10.024, 9.164], [0.707, 1.694, 6.722], [6.186, 9.282, 6.08], [2.077, 8.446, 6.843], [9.853, 7.606, 6.411], [4.667, 9.713, 6.468], [5.212, 1.4, 11.598], [2.298, 8.572, 12.085], [7.284, 4.17, 11.822], [6.65, 4.649, 9.285], [0.854, 7.152, 9.04], [8.707, 3.46, 11.522], [7.365, 2.613, 7.715], [2.771, 6.293, 10.777], [4.688, 10.034, 8.057], [3.86, 8.416, 10.005], [0.22, 6.986, 12.281], [0.65, 8.396, 10.104], [3.905, 1.82, 12.406], [10.065, 7.369, 8.037], [2.804, 2.816, 5.437], [7.881, 3.848, 8.632], [5.053, 0.136, 10.603], [7.736, 1.544, 13.479], [1.689, 9.894, 7.448], [1.978, 3.761, 7.714], [9.792, 4.627, 11.89], [4.452, 7.441, 12.586], [3.549, 8.567, 6.168], [7.71, 10.076, 8.104], [1.836, 2.232, 15.806], [9.898, 6.084, 11.177], [2.926, 2.761, 8.582], [8.186, 3.61, 5.418], [1.425, 3.113, 6.328], [6.391, 8.455, 9.862], [7.557, 8.181, 10.993], [4.571, 6.286, 18.117], [3.461, 7.68, 11.398], [7.478, 2.737, 14.499], [8.884, 2.113, 12.381], [0.741, 8.526, 11.763], [9.304, 6.249, 5.674], [7.235, 2.443, 6.092], [7.643, 9.903, 6.494], [7.726, 0.898, 5.802], [8.757, 3.216, 9.884], [2.681, 4.302, 12.456], [0.268, 4.088, 5.758], [0.856, 7.983, 5.859], [8.328, 4.828, 23.529], [4.88, 3.691, 14.352], [1.784, 3.076, 23.153], [0.428, 1.373, 15.8], [8.326, 1.329, 23.525], [0.313, 10.077, 21.768], [9.699, 8.326, 22.055], [1.686, 10.244, 17.54], [0.623, 5.316, 16.015], [0.311, 3.078, 21.766], [5.486, 1.145, 18.292], [1.673, 1.322, 19.527], [1.807, 4.93, 18.998], [3.036, 10.083, 21.57], [3.108, 1.299, 15.433], [1.785, 10.076, 23.156], [1.785, 6.575, 23.149], [7.036, 6.576, 23.157], [9.662, 3.099, 17.942], [2.949, 3.039, 19.385], [4.451, 8.328, 22.052], [2.734, 9.941, 19.374], [3.079, 8.328, 23.522], [8.236, 10.217, 19.536], [3.123, 9.82, 15.985], [9.576, 1.283, 19.871], [7.032, 3.076, 23.154], [8.146, 0.143, 14.192], [0.305, 1.2, 18.017], [0.178, 4.879, 17.816], [0.636, 1.327, 23.582], [6.449, 1.13, 12.581], [3.079, 4.826, 23.52], [9.699, 1.326, 22.054], [8.663, 8.201, 17.167], [5.888, 8.33, 23.582], [5.561, 3.075, 21.764], [4.491, 3.073, 18.135], [9.145, 8.353, 19.944], [4.116, 8.099, 16.317], [8.3, 3.223, 19.476], [3.037, 6.578, 21.566], [4.168, 10.071, 17.889], [5.563, 6.578, 21.767], [4.446, 1.326, 22.054], [0.638, 4.829, 23.579], [6.448, 9.809, 18.864], [8.287, 10.077, 21.571], [7.034, 10.077, 23.154], [9.697, 4.827, 22.054], [8.329, 8.326, 23.527], [5.436, 8.196, 17.94], [0.638, 8.324, 23.58], [3.059, 6.567, 19.484], [6.926, 8.854, 14.452], [5.96, 1.545, 16.468], [6.018, 6.876, 14.683], [1.766, 2.772, 17.378], [1.851, 8.141, 19.323], [8.285, 6.577, 21.571], [0.313, 6.576, 21.76], [5.887, 4.826, 23.579], [7.234, 7.248, 18.513], [9.019, 8.297, 15.244], [4.45, 4.826, 22.05], [5.885, 1.326, 23.58], [3.032, 3.072, 21.567], [3.078, 1.328, 23.53], [4.327, 8.298, 19.866], [8.283, 3.08, 21.57], [6.838, 8.778, 16.512], [5.565, 10.078, 21.761], [3.441, 3.041, 13.551], [1.56, 5.573, 14.185], [5.38, 4.672, 18.208], [4.398, 7.682, 14.392], [5.674, 2.568, 10.539], [8.553, 6.628, 19.604], [9.42, 4.984, 19.934], [4.159, 4.727, 20.007], [9.583, 6.558, 17.974], [9.317, 10.079, 17.758], [3.537, 6.088, 14.729], [1.739, 8.968, 14.942], [6.096, 2.97, 15.524], [7.133, 1.604, 19.33], [10.343, 9.97, 14.594], [5.144, 5.366, 15.053], [2.003, 3.354, 14.627], [5.916, 4.543, 16.435], [4.998, 9.407, 14.418], [4.163, 1.298, 19.94]]}, "structure_after_r2SCAN": {"cell_angstrom": [10.5, 10.5, 29.0], "elements": "O O O Si O O Si Si O O O O O O Si O O Si Si O O O Si O O Si Si Si Si O O O Si Si O O O O O O O O O Si O Si O O O O O O Si Si Si O Si O Si O Si O O Si O Si Si O O O O O O O Hf O O O Hf O O O Hf O O O O Hf Hf Hf O Hf Hf Hf O Hf Hf O Hf O Hf Hf O O O Hf Hf O O O O O Hf O O O Hf O O O Hf Hf O Hf O Hf Hf O O O O O O O O O Hf O O O O O O O Al Eu Al Al O Al O O O O O O Al O Eu Al O O O O", "tags": "00101011101100111000011000001111010101111000110011001100011111110000110021212221121112122211212111211121221221111212221222212111111222112222121211111111111111111111", "positions_angstrom": [[1.993, 1.491, 9.012], [4.124, 2.274, 7.616], [7.005, 4.358, 18.884], [9.264, 4.665, 6.091], [8.581, 9.414, 10.552], [5.684, 2.677, 5.584], [5.078, 9.374, 9.556], [3.358, 4.794, 11.035], [7.181, 8.286, 12.425], [8.797, 4.752, 7.646], [8.508, 6.789, 10.684], [0.363, 5.826, 9.836], [2.145, 7.383, 8.076], [10.11, 0.345, 8.768], [6.117, 4.104, 10.731], [10.466, 9.7, 12.44], [3.246, 3.692, 9.844], [0.971, 0.713, 8.005], [4.201, 2.12, 6.01], [4.209, 0.537, 5.648], [8.827, 8.846, 6.101], [4.947, 5.048, 11.221], [8.849, 10.052, 9.184], [0.707, 1.694, 6.722], [6.186, 9.282, 6.08], [2.077, 8.446, 6.843], [9.853, 7.606, 6.411], [4.667, 9.713, 6.468], [5.247, 1.369, 11.562], [2.294, 8.607, 11.991], [7.312, 4.146, 11.811], [6.656, 4.655, 9.28], [0.854, 7.152, 9.04], [8.737, 3.434, 11.508], [7.365, 2.613, 7.715], [2.77, 6.284, 10.742], [4.688, 10.034, 8.057], [3.899, 8.395, 9.987], [0.21, 7.008, 12.23], [0.63, 8.41, 10.067], [3.906, 1.739, 12.334], [10.065, 7.369, 8.037], [2.804, 2.816, 5.437], [7.881, 3.848, 8.632], [5.165, 0.103, 10.56], [7.796, 1.472, 13.428], [1.689, 9.894, 7.448], [1.978, 3.761, 7.714], [9.815, 4.612, 11.865], [4.388, 7.387, 12.585], [3.549, 8.567, 6.168], [7.71, 10.076, 8.104], [1.895, 2.194, 15.709], [9.906, 6.066, 11.15], [2.926, 2.761, 8.582], [8.186, 3.61, 5.418], [1.425, 3.113, 6.328], [6.414, 8.388, 9.761], [7.55, 8.116, 10.925], [4.655, 6.206, 17.967], [3.451, 7.673, 11.371], [7.577, 2.665, 14.456], [8.921, 2.059, 12.317], [0.733, 8.549, 11.72], [9.304, 6.249, 5.674], [7.235, 2.443, 6.092], [7.643, 9.903, 6.494], [7.726, 0.898, 5.802], [8.768, 3.209, 9.863], [2.736, 4.254, 12.405], [0.268, 4.088, 5.758], [0.856, 7.983, 5.859], [8.44, 4.751, 23.344], [4.954, 3.601, 14.232], [1.895, 2.999, 22.968], [0.479, 1.357, 15.718], [8.437, 1.252, 23.34], [0.424, 10.0, 21.583], [9.81, 8.249, 21.869], [1.786, 10.192, 17.38], [0.678, 5.22, 15.951], [0.422, 3.001, 21.581], [5.587, 1.05, 18.152], [1.779, 1.243, 19.386], [1.91, 4.858, 18.891], [3.147, 10.006, 21.385], [3.153, 1.255, 15.285], [1.896, 10.0, 22.97], [1.896, 6.498, 22.964], [7.147, 6.499, 22.972], [9.774, 3.01, 17.82], [3.048, 2.956, 19.227], [4.562, 8.251, 21.866], [2.839, 9.872, 19.217], [3.19, 8.252, 23.336], [8.343, 10.146, 19.371], [3.253, 9.767, 15.849], [9.682, 1.193, 19.71], [7.143, 2.999, 22.969], [8.179, 0.046, 14.103], [0.394, 1.125, 17.9], [0.256, 4.793, 17.747], [0.747, 1.25, 23.396], [6.482, 1.116, 12.547], [3.19, 4.749, 23.334], [9.81, 1.25, 21.869], [8.708, 8.096, 17.076], [5.999, 8.253, 23.397], [5.672, 2.998, 21.578], [4.588, 2.969, 17.993], [9.235, 8.272, 19.748], [4.168, 8.026, 16.23], [8.389, 3.133, 19.316], [3.149, 6.501, 21.38], [4.265, 10.008, 17.739], [5.674, 6.501, 21.582], [4.557, 1.249, 21.869], [0.749, 4.752, 23.394], [6.558, 9.718, 18.721], [8.398, 10.0, 21.385], [7.145, 10.0, 22.968], [9.808, 4.75, 21.869], [8.44, 8.25, 23.342], [5.52, 8.104, 17.827], [0.749, 8.247, 23.395], [3.146, 6.49, 19.32], [6.974, 8.774, 14.38], [6.001, 1.413, 16.31], [6.074, 6.792, 14.584], [1.87, 2.712, 17.281], [1.971, 8.077, 19.149], [8.397, 6.5, 21.386], [0.424, 6.499, 21.575], [5.998, 4.75, 23.393], [7.291, 7.142, 18.391], [9.059, 8.17, 15.152], [4.561, 4.749, 21.864], [5.996, 1.249, 23.395], [3.143, 2.995, 21.381], [3.189, 1.251, 23.344], [4.426, 8.224, 19.704], [8.394, 3.003, 21.384], [6.896, 8.685, 16.402], [5.676, 10.001, 21.576], [3.472, 2.966, 13.491], [1.596, 5.587, 14.112], [5.45, 4.587, 18.119], [4.438, 7.597, 14.382], [5.685, 2.568, 10.523], [8.633, 6.532, 19.457], [9.531, 4.892, 19.764], [4.296, 4.646, 19.817], [9.646, 6.463, 17.826], [9.412, 9.994, 17.578], [3.619, 5.979, 14.714], [1.896, 8.851, 14.806], [6.148, 2.874, 15.424], [7.257, 1.509, 19.136], [10.422, 9.887, 14.615], [5.227, 5.269, 14.958], [2.04, 3.315, 14.539], [5.986, 4.438, 16.329], [5.055, 9.341, 14.365], [4.27, 1.211, 19.773]]}, "run_times": ["melt and quench of 2 cells with the learned potential PET-MAD, 64 runs (164 atoms): 3,118 to 6,490 s each on 4 vCPUs (AMD EPYC).", "r²SCAN relaxation in VASP, 128 runs (164 atoms): 824 to 10,440 s each on 16 vCPUs (AMD EPYC, Intel Xeon).", "HSE06 single point in VASP, 4 runs (164 atoms): 1,146 to 2,116 s each on 16 vCPUs (AMD EPYC)."]}